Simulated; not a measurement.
{"formula": "Nb2SiTe4", "space_group": "P2_1/c", "property": "point defect", "of": {"defect": "Si vacancy"}, "method": {"name": "r²SCAN+rVV10 supercell at one k-point, searched from several starting structures in PBEsol, corrected for its size, and set against HSE06's band edges", "program": "VASP 6.6.1, with our DFT code for the band edges and the permittivity, and pydefect 0.10.1 for the correction"}, "notes": ["Charges from +2 to −2 were calculated, in a supercell of 56 atoms whose images lie 10.2 Å apart. There, at one mean-value k-point, away from Γ, VASP relaxed twelve defect structures with PBEsol, and then, with r²SCAN+rVV10, the best at each charge that the defect held. A relaxation stops, often at its first step in the second functional, once it is predicted to gain under 4 meV more in the first or 8 meV in the second, and that gain is counted. One that runs out of steps may have up to 50 meV left. The size correction (after Kumagai and Oba) uses a static permittivity of 9 to 23 by axis, from our DFT code's perturbation theory with r²SCAN. That functional gives this crystal a direct gap of only 0.41 eV, so the permittivity is a rough one, from a coarse k-mesh that avoids the points of high symmetry.", "Two or more of the vacancy's holes can bond the anions around it in many ways, and the search began from few of those. In our tests on cations' vacancies a wider one lowered some states by over 1 eV, and changed the stable charges of 25 of 38, mostly by adding a positive one low in the gap. So at the charges that hold that many holes the energy may be too high, and a stable charge or a level may be missing or wrong."], "caution": "Some of these results are doubtful; see the notes after them.", "structure": {"cell": {"a": 6.36, "b": 7.924, "c": 15.003, "beta": 106.88}, "sites": [["Nb", "4e", 0.1466, 0.0367, 0.2497], ["Nb", "4e", 0.3536, 0.7124, 0.2501], ["Si", "4e", 0.2499, 0.1255, 0.7503], ["Te", "4e", 0.0631, 0.2347, 0.881], ["Te", "4e", 0.1156, 0.733, 0.8808], ["Te", "4e", 0.3845, 0.5176, 0.6188], ["Te", "4e", 0.4362, 0.017, 0.6193]], "relaxed_in": "r²SCAN+rVV10", "starting_structure": "a calculated one from the Materials Project"}, "values": {"host_band_gap_eV": 0.38, "stable_charges": [0, -1, -2], "further_charges_may_be_stable": true, "transition_levels": [{"charges": "0/-1", "above_valence_band_eV": null, "below_conduction_band_eV": null}, {"charges": "-1/-2", "above_valence_band_eV": 0.36, "below_conduction_band_eV": 0.01}], "formation_energy_with_fermi_level_at_valence_band_top_eV": {"0": null, "-1": 1.28, "-2": 1.65}, "formation_energy_with_fermi_level_in_mid_gap_eV": 1.1, "growth_for_these_energies": {"favours_the_defect": "most", "chemical_potentials_from_elements_at_0_K_eV": {"Si": -0.66}, "in_equilibrium_with": ["solid Nb₃SiTe₆ from the Materials Project"]}, "opposite_growth": {"chemical_potentials_from_elements_at_0_K_eV": {"Si": -0.01}, "in_equilibrium_with": ["solid NbSi₂ from the Materials Project", "solid Si₂Te₃ from our own calculations"], "adds_to_formation_energy_eV": 0.65}, "unpaired_electrons": {"-1": 1, "-2": 0}}, "ground_state": {"method": "r²SCAN+rVV10", "program": "our DFT code", "energy_above_hull_meV_per_atom": 0, "magnetic_order": "none"}, "notes_on_the_results": {"notes": ["Aligned by the mean electrostatic potential, HSE06's valence-band top lies 0.13 eV below r²SCAN+rVV10's, and its conduction-band bottom 0.06 eV above r²SCAN+rVV10's, whose gap is 0.19 eV with the supercell's settings. These values leave out spin–orbit coupling, which hardly changes the ground state's gap. Unless it is said below, a deep level stays put while those edges move, so its depth changes by that edge's shift.", "The level (0/−1) isn't given: a further hole may well be held like the one before it, but this method can't show how deeply. It isn't known whether the defect can turn positive.", "At a charge of −1, with one unpaired electron and 88% of the atoms' spin on eight Nb, its 4 nearest Te (at first 2.71 Å away) move about 0.05 Å inwards, and its 4 nearest Nb (at first 2.76 to 2.83 Å away) move by under 0.05 Å on average. At a charge of −2, its 4 nearest Te (at first 2.71 Å away) move about 0.05 Å inwards, and its 4 nearest Nb (at first 2.76 to 2.83 Å away) move by under 0.05 Å on average.", "That near the conduction-band bottom, and at so high a charge, (−1/−2) may not lie in the gap at all, given the error of the correction for the cell's size.", "These further numbers aren't settled. By r²SCAN+rVV10's own states, at 0, −1 and −2, (0/−1) lies 0.03 eV inside the valence band.", "These numbers aren't settled, and are only for information. With the Fermi level at the valence-band top, the formation energy came out at 1.24 eV or less at a charge of 0. A bound isn't a run's energy, but that of the next charge with a weakly bound carrier added.", "The level (−1/−2) lies inside r²SCAN's own conduction band, and would leave the gap if it moved with that edge to HSE06's.", "The remaining notes are on the crystal's structure and ground state.", "The ground state's band edges weren't searched for again with spin–orbit coupling, so its gap with that may be too wide.", "In r²SCAN+rVV10, a gap as narrow as this crystal's is often half the real one, or less."], "on_the_method": {"known_error": "This sort of defect wasn't checked systematically, but donors' levels deeper than 0.1 eV were 0.4 eV from measured ones on average, and anion vacancies' 0.6 eV; formation energies were 0.5 eV off for Schottky and Frenkel pairs, nearly all in halides, and a like calculation of neutral oxygen vacancies was 0.8 eV off."}}, "run_times": {"this_property": ["Our DFT code, r²SCAN single point (28 atoms, 18 k-points): 20 s on 4 vCPUs (AMD EPYC).", "Our DFT code, r²SCAN single point (28 atoms, 60 k-points): 23 s on 16 vCPUs (AMD EPYC).", "Our DFT code, r²SCAN single point with band energies, 2 runs (28 atoms, 36 k-points): 29 s (bands at 26 k-points) and 50 s (bands at 92 k-points) on 16 vCPUs (AMD EPYC).", "Our DFT code, HSE06 single point with band energies, 3 runs (28 atoms, 16 k-points): from 5.5 min (bands at 3 k-points) to 8.8 min (bands at 9 k-points) on 32 vCPUs (AMD EPYC), summing to 23 min.", "Our DFT code, HSE06 single point (28 atoms, 16 k-points): 3.8 min on 32 vCPUs (AMD EPYC).", "Our DFT code, r²SCAN single point with band energies (28 atoms, 30 k-points, bands at 4 k-points): 14 s on 16 vCPUs (AMD EPYC).", "Our DFT code, r²SCAN DFPT permittivity and Born charges with their ground state (28 atoms, 18 k-points): 17 min on 16 vCPUs (AMD EPYC).", "Our DFT code, r²SCAN DFPT Γ-point phonons with their ground state (28 atoms, 18 k-points): 2.8 h on 16 vCPUs (AMD EPYC).", "pydefect, finite-size charge corrections, 12 runs: 2 to 4 s each on 4 vCPUs (AMD EPYC), summing to 37 s.", "Its runs, timed or not, include those on the perfect crystal, and any on an element, but not those behind its hull of competing phases."]}}